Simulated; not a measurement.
{"formula": "MgNiMoO(PO4)2", "space_group": "Pnma", "property": "effective masses", "method": {"name": "r²SCAN+U without spin–orbit coupling or phonons, as the bare bands' conductivity masses, averaged over each edge's carriers at 300 K", "program": "The DFT code and BoltzTraP2 26.3.1"}, "notes": ["A carrier's mass is the harmonic mean over directions.", "The distance to the next band is the least at one k-point, among the states within 0.1 eV of the edge.", "A density-of-states mass is that of one band with both spins which would hold as many carriers.", "The moments are held in their order, which a real crystal may have lost at 300 K. Another order, even of nearly the same energy, can halve or double a heavy mass.", "Values are capped at 50 mₑ. A heavier mass is only rough, and the interpolation's noise can make it far too light.", "These masses can depend strongly on the U, and with the same U two codes differed by a quarter in one of our tests. Real carriers in such a crystal may hop as small polarons, which are left out.", "The remaining notes are on the crystal's structure and ground state.", "The gap in r²SCAN+U may be too narrow, but a U on Mo or W can also open a gap in a crystal that is really a metal.", "r²SCAN+U can choose the wrong magnetic order, or give one to a crystal that really has none."], "caution": "Some of these results are doubtful; see the notes after them.", "values": {"electron_mass_mₑ": 14, "electron_masses_by_direction_mₑ": {"along b": 5.8, "along a": 35, "along c": "over 50"}, "electron_density_of_states_mass_mₑ": 6.6, "effective_density_of_conduction_states_at_300_K_per_cm3": 4.3e+20, "conduction_bottom_at": "Γ", "distance_to_the_next_conduction_band_of_its_spin_eV": 0.0, "distance_to_the_conduction_bottom_of_the_other_spin_eV": 1.11, "hole_mass_mₑ": 2.8, "hole_masses_by_direction_mₑ": {"along b": 1.2, "along c": 4.6, "along a": "over 50"}, "hole_density_of_states_mass_mₑ": 2.8, "effective_density_of_valence_states_at_300_K_per_cm3": 1.2e+20, "valence_top_at": "Γ", "distance_to_the_next_valence_band_of_its_spin_eV": 0.0, "distance_to_the_valence_top_of_the_other_spin_eV": 1.38}, "structure": {"cell": {"a": 13.996, "b": 6.416, "c": 7.43}, "sites": [["Mg", "4c", 0.1969, 0.25, 0.0515], ["Ni", "4a", 0, 0, 0], ["Mo", "4c", 0.1185, 0.25, 0.6405], ["P", "4c", 0.3137, 0.25, 0.6315], ["P", "4c", 0.4239, 0.25, 0.15], ["O", "4c", 0.0036, 0.25, 0.4918], ["O", "4c", 0.0698, 0.25, 0.878], ["O", "4c", 0.2377, 0.25, 0.479], ["O", "4c", 0.2484, 0.25, 0.8008], ["O", "4c", 0.4707, 0.25, 0.3352], ["O", "8d", 0.13, 0.5448, 0.1256], ["O", "8d", 0.1436, 0.5659, 0.6242]], "relaxed_in": "r²SCAN+U (U = 2.4 eV on Ni and 2.7 eV on Mo)", "starting_structure": "a calculated one from the Materials Project"}, "ground_state": {"method": "r²SCAN+U", "program": "dft", "energy_above_hull_meV_per_atom": 67, "magnetic_order": "ferrimagnetic"}, "notes_on_the_results": {"notes": ["Electrons, whose edge lies at Γ: 5.80 mₑ along b, 35.4 along a and 76 along c, with a harmonic mean of 14.0. Their density-of-states mass, that of one band with both spins which would hold as many carriers as all their valleys do, is 6.60 mₑ. At the edge's own wavevector, the next band of its spin lies 0.06 eV higher. Among the states within 0.1 eV of the edge, that vertical distance falls to zero. The other spin's edge lies about 1.11 eV higher.", "Holes, whose edge lies at Γ: 1.19 mₑ along b, 4.56 along c and 85 along a, with a harmonic mean of 2.80. Their density-of-states mass, that of one band with both spins which would hold as many carriers as all their valleys do, is 2.80 mₑ. At the edge's own wavevector, the next band of its spin lies 0.02 eV lower. Among the states within 0.1 eV of the edge, that vertical distance falls to zero. The other spin's edge lies about 1.38 eV lower."], "on_the_method": {"known_error": "We have no test on magnets or on bands as narrow as its electrons', whose masses depend strongly on the functional and the U, and whose real carriers often hop as small polarons."}}, "run_times": {"this_property": ["r²SCAN+U single point with band energies, 7 runs (56 atoms, 64 k-points, spin-polarised): from 51 s (bands at 24 k-points) to 4.2 min (bands at 160 k-points) on 16 vCPUs, summing to 23 min.", "BoltzTraP2, band interpolation and Boltzmann transport (56 atoms, 9 bands, 270 irreducible k-points): 2 s on 4 vCPUs (AMD EPYC).", "Together these used 6.0 vCPU-hours."]}}